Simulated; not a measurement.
{"formula": "Na3CeSc3Se8", "space_group": "R-3m", "property": "effective masses", "method": {"name": "r²SCAN+rVV10 without spin–orbit coupling or phonons, as the bare bands' conductivity masses, averaged over each edge's carriers at 300 K", "program": "The DFT code and BoltzTraP2 26.3.1"}, "notes": ["A carrier's mass is the harmonic mean over directions.", "The distance to the next band is the least at one k-point, among the states within 0.1 eV of the edge.", "A density-of-states mass gives the effective density of states at 300 K, and can lie under the conductivity mass where a band isn't parabolic.", "Spin–orbit coupling splits a degenerate valence top, and can make the holes' density-of-states mass lighter.", "Values are capped at 50 mₑ. A heavier mass is only rough, and the interpolation's noise can make it far too light.", "Coordinates of k are in the reciprocal axes of the conventional cell.", "The remaining notes are on the crystal's structure and ground state.", "r²SCAN leaves the 4f electron of trivalent Ce at the Fermi level, which can make an insulator a metal. A partly filled 4f shell has several states in r²SCAN, and a calculation can end in one that is up to 0.1 eV per atom above the lowest."], "caution": "Some of these results are doubtful; see the notes after them.", "structure": {"cell": {"a": 7.909, "c": 20.458}, "sites": [["Na", "9d", 0.5, 0, 0.5], ["Ce", "3a", 0, 0, 0], ["Sc", "9e", 0.5, 0, 0], ["Se", "6c", 0, 0, 0.2596], ["Se", "18h", 0.1595, 0.8405, 0.5914]], "relaxed_in": "r²SCAN+rVV10", "starting_structure": "a calculated one from the Alexandria database"}, "values": {"electron_mass_mₑ": "over 50", "electron_masses_by_direction_mₑ": {"in the ab plane": "over 50", "along c": "over 50"}, "electron_density_of_states_mass_mₑ": 33, "effective_density_of_conduction_states_at_300_K_per_cm3": 4.7e+21, "conduction_bottom_at": "zone-boundary point k = (0, 0.5, 1)", "distance_to_the_next_conduction_band_eV": 0.18, "hole_mass_mₑ": 1.0, "hole_masses_by_direction_mₑ": {"in the ab plane": 0.71, "along c": 9.7}, "hole_density_of_states_mass_mₑ": 2.4, "effective_density_of_valence_states_at_300_K_per_cm3": 9.3e+19, "valence_top_at": "Γ", "distance_to_the_next_valence_band_eV": 0.0}, "ground_state": {"method": "r²SCAN+rVV10", "program": "dft", "energy_above_hull_meV_per_atom": 46, "magnetic_order": "none"}, "notes_on_the_results": {"notes": ["The conduction band comes within 0.02 eV of its bottom at Γ too.", "Electrons, whose edge lies at the zone-boundary point k = (0, 0.5, 1): 770 mₑ in the ab plane and 1700 along c, with a harmonic mean of 940. Their band comes within 0.02 eV of that edge at Γ, where the gap counts as direct. Their density-of-states mass, with all bands and valleys, is 32.6 mₑ. At the edge's own wavevector, the next band lies 0.18 eV higher. Among the states within 0.1 eV of the edge, that vertical distance is no smaller.", "Two bands meet at the valence top, to within 5 meV.", "HSE06 puts the conduction bottom at zone-boundary point k = (0, 0, 1.5), so the electrons' masses may differ from these.", "The conduction band may be cerium's 4f, which r²SCAN misplaces.", "The remaining notes are on the crystal's structure and ground state.", "At its size, the gap in r²SCAN+rVV10 is typically 20 to 40% too narrow, by our tests, and can be under half the real one.", "Its Ce comes out tetravalent, with no moment, which is doubtful in a compound without N, O, F or Cl: in our tests Ce was trivalent in all 30 such compounds that had a gap and a measured structure, though most of their formulas ask for that. So the real crystal, if it exists, may have moments on Ce, and then a narrower gap or none, whatever the method's usual error."], "on_the_method": {"known_error": "We have no test on bands as narrow as its electrons', whose masses depend strongly on the functional, and whose real carriers often hop as small polarons."}}, "run_times": {"this_property": ["r²SCAN+rVV10 single point with band energies, 6 runs (15 atoms, 3×3×3 k-mesh): from 14 s (bands at 24 k-points) to 50 s (bands at 320 k-points) on 16 vCPUs (Intel Xeon), summing to 2.9 min.", "r²SCAN+rVV10 single point with band energies (15 atoms, 3×3×3 k-mesh, bands at 1 k-point): 15 s on 4 vCPUs (Intel Xeon).", "BoltzTraP2, band interpolation and Boltzmann transport (15 atoms, 10 bands, 372 irreducible k-points): 15 s on 4 vCPUs (AMD EPYC).", "Together these used 48 vCPU-minutes."]}}